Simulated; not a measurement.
{"formula": "Nb2PS10", "space_group": "P2_12_12", "property": "lattice thermal conductivity", "of": {"temperature_K": 600}, "method": {"name": "the phonons' Boltzmann equation with three-phonon, four-phonon and isotope scattering, and wave-like tunnelling between branches, on forces from r²SCAN+rVV10", "program": "The DFT code, phono3py 4.13 and FourPhonon 1.3, with our own scripts for the force constants", "known_error": "Our test against measurement left out runs that failed such a check."}, "notes": ["An element's sites are numbered in the order in which the structure lists them.", "Wavevectors q are in the reciprocal axes of the conventional cell.", "The remaining notes are on the crystal's structure and ground state.", "The gap in r²SCAN+rVV10 is typically 20 to 30% too narrow, by our tests."], "caution": "Some of these results are doubtful; see the notes after them.", "values": {"conductivity_W_per_m_K": null}, "structure": {"cell": {"a": 12.991, "b": 13.84, "c": 7.195}, "sites": [["Nb", "4c", 0.0827, 0.2457, 0.4394], ["Nb", "4c", 0.2093, 0.748, 0.4314], ["P", "4c", 0.0571, 0.6539, 0.1226], ["S", "4c", 0.0601, 0.6187, 0.3997], ["S", "4c", 0.0663, 0.8128, 0.6464], ["S", "4c", 0.0655, 0.8765, 0.3901], ["S", "4c", 0.0716, 0.5327, 0.9455], ["S", "4c", 0.0736, 0.2718, 0.0804], ["S", "4c", 0.1508, 0.357, 0.6815], ["S", "4c", 0.1704, 0.1074, 0.596], ["S", "4c", 0.1902, 0.7238, 0.0713], ["S", "4c", 0.2001, 0.3869, 0.4196], ["S", "4c", 0.2211, 0.1325, 0.3328]], "relaxed_in": "r²SCAN+rVV10", "starting_structure": "a measured one from the Crystallography Open Database"}, "ground_state": {"method": "r²SCAN+rVV10", "program": "dft", "energy_above_hull_meV_per_atom": 0, "magnetic_order": "none"}, "notes_on_the_results": {"notes": ["The conductivity isn't settled, since much of the heat would pass by tunnelling between modes, which this method overestimates in a crystal of weakly bound layers, chains or molecules.", "The solution itself came to 0.74 W/(m K), as a mean over directions. That and the figures below may be far off, and count as no values. The force constants were fitted to the forces in 70 randomly displaced supercells, with Born charges found by perturbation theory with r²SCAN.", "By direction, the solution came to 1.28 W/(m K) along a, 0.41 along b and 0.54 along c. The lowest isn't settled, since much of it is tunnelling between modes, which this method overestimates across weakly bound layers or chains.", "The heat capacity is 1.59 MJ/(m³ K). In displacements as large as classical thermal motion's, the cubic forces are 21% of the harmonic ones. The strongest bonds set that figure, which says little of a loosely held atom. Over all the modes, most of which carry little heat, the phonons' widths are on average 2.4% of their frequencies. Four-phonon collisions make 18% of the scattering of those that carry the heat.", "Half of the heat is carried by phonons below 29 cm⁻¹, and nine tenths below 101, in a spectrum that reaches 621 and whose widest gap runs from 458 to 508. Half is carried by free paths of over 11 nm, in modes that hold 0.90% of the heat capacity. Half is carried by phonons that are faster than 1.6 km/s, and half by those that live longer than 7.3 ps. These medians follow whichever modes still carry the heat, so more scattering can raise them.", "By frequency, in steps of 20 cm⁻¹ from zero, the shares of the heat are 26, 36, 13, 5, 9, 4, 1 and 1%, with 5% above 160. By branch, counted from the lowest at each wavevector, the first 6 carry 26, 19, 9, 3, 3 and 2%, and the other 150 together 36%.", "These are the 8 modes with the largest shares of the heat on this mesh of 63 wavevectors, each with its number of equivalent wavevectors, its frequency, speed and lifetime, and their joint share: branch 1 at q = (1/3, 0, 1/7), ×4, 20 cm⁻¹, 2.0 km/s, 14 ps, 4.0%; branch 2 at q = (1/3, 0, 0), ×2, 19 cm⁻¹, 2.2 km/s, 18 ps, 3.8%; branch 1 at q = (1/3, 1/3, 0), ×4, 21 cm⁻¹, 1.8 km/s, 18 ps, 3.6%; branch 1 at q = (1/3, 0, 0), ×2, 18 cm⁻¹, 2.0 km/s, 19 ps, 3.5%; branch 2 at q = (0, 0, 1/7), ×2, 15 cm⁻¹, 2.1 km/s, 27 ps, 3.1%; branch 1 at q = (0, 1/3, 1/7), ×4, 19 cm⁻¹, 1.7 km/s, 16 ps, 2.8%; branch 2 at q = (0, 1/3, 1/7), ×4, 20 cm⁻¹, 1.7 km/s, 15 ps, 2.6%; branch 1 at q = (0, 1/3, 0), ×2, 11 cm⁻¹, 1.3 km/s, 37 ps, 2.5%. The modes nearest Γ also stand for the longer waves that the mesh misses, so their shares, and those of the lowest frequencies, depend on the mesh. The four-phonon rates are sampled at random, so the lifetime and share of a mode that is scattered mostly that way can be far off.", "It would be 18% higher without four-phonon scattering, 3% higher with one isotope of each element, and 1% lower by relaxation times, which treat every collision as resisting the flow. Tunnelling between modes gives 28% of it, or 0.21 W/(m K), which is left out of the shares of the heat above. Our own correction for the longest sound waves, which phono3py's mesh samples poorly, gives 13% of the conductivity. In grains of 100 nm, whose walls scatter every phonon, it is 0.66 W/(m K), or 89% as much. That includes 0.21 W/(m K) of tunnelling, which was calculated again with the walls' scattering added to the modes' widths. Of the heat in those grains, tunnelling aside, half is carried below 34 cm⁻¹ and nine tenths below 112, and the lowest three branches carry 49%. Tunnelling isn't calculated again for the mean values without four-phonon scattering and with one isotope of each element, but is held at 0.21 W/(m K).", "By the fitted force constants, the lowest optical mode at Γ is 23 cm⁻¹, moving the atoms mostly along c, with 59% of its kinetic energy on S and 36% on Nb (18% on Nb2 and 17% on Nb1); and the lowest mode of the waves that double the cell, at q = (0, 1/2, 0), is 16 cm⁻¹, moving the atoms mostly along c, with 59% of its kinetic energy on S and 35% on Nb (18% on Nb2 and 17% on Nb1). Under 40 cm⁻¹ the fit can be off by tens of cm⁻¹, and can hide a weak instability. A mode can be low because its atoms are heavy, so these shares needn't show which atom is held most loosely.", "A separate calculation of its harmonic spectrum, by frozen waves, found no imaginary mode at its own wavevectors."]}, "run_times": {"this_property": ["Drawing of randomly displaced supercells: 6 s on 4 vCPUs (AMD EPYC).", "r²SCAN+rVV10 single point, 74 runs: from 19 s (156 atoms, 2 k-points) to 6.0 min (260 atoms, 2×2×2 k-mesh) on 16 vCPUs, summing to 86 min.", "r²SCAN DFPT permittivity and Born charges with their ground state (52 atoms, 16 k-points, further k-points of its own for the field's response): 6 s on one H100 GPU.", "phono3py and FourPhonon, phonon Boltzmann transport with three-phonon scattering and randomly sampled four-phonon processes, after a fit of force constants to given forces (52 atoms, 63 three-phonon q-points): 20 min on 16 vCPUs (AMD EPYC).", "Together these used 28 vCPU-hours and 6 s of an H100."]}}